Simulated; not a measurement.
{"formula": "AgHI", "space_group": "C2/m", "property": "effective masses", "method": {"name": "r²SCAN+rVV10 without spin–orbit coupling or phonons, as the bare bands' conductivity masses, averaged over each edge's carriers at 300 K", "program": "The DFT code and BoltzTraP2 26.3.1", "known_error": "In our tests against HSE06 with spin–orbit coupling, r²SCAN's mean masses were 8% off for the electrons of 12 semiconductors and 13% off for the holes of nine, which were mostly too light."}, "notes": ["The layers lie in the ab plane.", "A carrier's mass is the harmonic mean over directions.", "The distance to the next band is the least at one k-point, among the states within 0.1 eV of the edge.", "Spin–orbit coupling on its heavy atoms can change the masses markedly.", "Values are capped at 50 mₑ. A heavier mass is only rough, and the interpolation's noise can make it far too light.", "Coordinates of k are in the reciprocal axes of the conventional cell.", "The remaining notes are on the crystal's structure and ground state.", "r²SCAN+rVV10 puts Cu's and Ag's filled d levels too high, so such a compound's gap is typically 1 to 2 eV too narrow, and can close.", "With spin–orbit coupling a gap in r²SCAN+rVV10 is usually too narrow, so it needn't be nearer the real one than the gap without."], "values": {"electron_mass_mₑ": 0.63, "electron_masses_by_direction_mₑ": {"at 4° from a": 0.44, "along b": 0.47, "at 4° from the normal to the ab plane": 2.6}, "electron_mass_within_layers_mₑ": 0.46, "electron_density_of_states_mass_mₑ": 0.73, "effective_density_of_conduction_states_at_300_K_per_cm3": 1.6e+19, "conduction_bottom_at": "zone-boundary point k = (0, 0, 0.5)", "distance_to_the_next_conduction_band_eV": 1.21, "hole_mass_mₑ": 2.4, "hole_masses_by_direction_mₑ": {"along b": 1.6, "along a": 1.6, "normal to the ab plane": "over 50"}, "hole_mass_within_layers_mₑ": 1.6, "hole_density_of_states_mass_mₑ": 5.1, "effective_density_of_valence_states_at_300_K_per_cm3": 2.8e+20, "valence_top_at": "Γ", "distance_to_the_next_valence_band_eV": 0.0}, "structure": {"cell": {"a": 7.681, "b": 4.455, "c": 9.502, "beta": 105.62}, "sites": [["Ag", "4i", 0.1385, 0, 0.4168], ["H", "4i", 0.0221, 0, 0.9696], ["I", "4i", 0.2446, 0, 0.7294]], "relaxed_in": "r²SCAN+rVV10", "starting_structure": "a calculated one from the Alexandria database"}, "ground_state": {"method": "r²SCAN+rVV10", "program": "dft", "energy_above_hull_meV_per_atom": 17, "magnetic_order": "none"}, "notes_on_the_results": {"notes": ["The valence band comes within 0.02 eV of its top at the zone-boundary point k = (0, 0, 0.5) too.", "Holes, whose edge lies at Γ: 1.57 mₑ along b, 1.61 along a and 150 normal to the ab plane, with a harmonic mean of 2.37. Within the layers the mass runs from 1.57 mₑ along b to 1.61 along a, with a harmonic mean of 1.59. Their band comes within 0.02 eV of that edge at the zone-boundary point k = (0, 0, 0.5), where the gap counts as direct. Their density-of-states mass, with all bands and valleys, is 5.05 mₑ. At the edge's own wavevector, the next band lies 0.01 eV lower. Among the states within 0.1 eV of the edge, that vertical distance falls to zero."]}, "run_times": {"this_property": ["r²SCAN+rVV10 single point with band energies (6 atoms, 64 k-points, bands at 98 k-points): 8 s on 4 vCPUs (Intel Xeon).", "r²SCAN+rVV10 single point with band energies, 4 runs (6 atoms, 64 k-points): from 7 s (bands at 320 k-points) to 9 s (bands at 258 k-points) on 16 vCPUs (Intel Xeon), summing to 33 s.", "BoltzTraP2, band interpolation and Boltzmann transport (6 atoms, 6 bands, 615 irreducible k-points): 8 s on 4 vCPUs (Intel Xeon).", "Together these used 9.9 vCPU-minutes."]}}